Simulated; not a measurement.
{"material": "amorphous Al₆₃P₃₀Si₇ oxide", "family": "silicate glasses and oxynitrides", "design": {"base": "Al", "second": "P", "second_percent": 30, "third": "Si", "third_percent": 7, "fourth": null, "fourth_percent": 0, "nitrogen": 0}, "nominal_atomic_percent": {"Al": 22.22, "O": 64.73, "P": 10.58, "Si": 2.47}, "method": "One cell of this glass, which learned potentials quenched from the melt and DFT then relaxed. One cell's values scatter about the glass's. Springs kept the hot anions from pairing. So fast a quench leaves more disorder than a real glass has, and the composition may really crystallise or unmix. VASP then calculated the cells in r²SCAN+rVV10 at one k-point, without spin. A cell counts as relaxed if no force is over 0.15 eV/Å. A learned potential proposes how the ions follow a strain or a field, and directions in which it slides are pinned. That can leave one cell's modulus a fifth too high. The moduli are Voigt's averages, an upper bound. Neighbours are counted within 1.32 times the cation's usual distance to its three nearest anions, and their means are over the cations. The mean bond length averages each kind of bond's median. The formation energy is from the elements' crystals and molecules, whose runs had their own cutoff and k-meshes, with no correction. The electrons' responses are plain r²SCAN's. The spectrum is of independent electrons on a finer mesh, with the empty bands raised by HSE06's shift. Tauc's line is fitted where α is 30,000 to 200,000 per cm, and no gap is given where it ends well below the cells' lowest transitions. The index is at 633 nm, from ε∞ in a finite field, with that spectrum's dispersion.", "check_against_measurements": {"summary": "Against measurements on dense films and bulk glasses of oxides and oxynitrides, this method's mean error, and its root-mean-square error in a change, were: density 1% low and 5% (45 cases); Young's modulus 18% low and 21% (29 cases); index 1% high and 3% (34 cases); dielectric constant κ 3% low and 37% (76 cases); Tauc gap 13% low and 23% (31 cases, and 1 with no value). Over amorphous materials of all sorts, they were 1% high and 2% for 50 bond lengths, and 1% high and 13% for 53 coordination numbers. No formation energy or thermal conductivity was compared.", "properties": {"density": {"bar": "met", "least_change_taken_as_resolved": "12%"}, "Young's modulus": {"bar": "missed, with an error in a change of 21% (23% among films), against a bar of 11% and 64% for predicting no change", "least_change_taken_as_resolved": "26%"}, "refractive index": {"bar": "missed, with an error in a change of 4.1% among films, against a bar of 3.5% and 19% for predicting no change", "least_change_taken_as_resolved": "7%"}, "dielectric constant κ": {"bar": "missed, with an error in a change of 37% (45% among films), against a bar of 15% and 90% for predicting no change", "least_change_taken_as_resolved": "45%"}, "Tauc gap": {"bar": "missed, with an error in a change of 23%, against a bar of 9% and 39% for predicting no change", "least_change_taken_as_resolved": "26%"}, "mean bond length": {"bar": "missed, with an error in a change of 2.7% among films, against a bar of 2% and 22% for predicting no change", "least_change_taken_as_resolved": "4%"}, "mean coordination number": {"bar": "missed, with an error in a change of 13% (15% among films), against a bar of 10% and 69% for predicting no change", "least_change_taken_as_resolved": "17%"}}}, "atoms_in_the_cell": {"Al": 21, "O": 63, "P": 11, "Si": 2}, "density_g_per_cm3": 3.001, "youngs_modulus_gpa": 126.706, "mean_coordination": 4.529, "mean_bond_length_angstrom": 1.732, "formation_energy_ev_per_atom": -2.913, "bulk_modulus_gpa": 89.291, "shear_modulus_gpa": 50.141, "failures": [], "structure_from_the_learned_potential": {"cubic_cell_side_angstrom": 10.288, "positions_angstrom": {"Al": [[9.722, 3.468, 9.365], [2.056, 6.918, 7.629], [0.446, 8.906, 0.457], [5.527, 0.338, 1.66], [0.523, 4.053, 6.965], [6.437, 3.956, 5.195], [2.844, 9.862, 3.777], [2.809, 3.168, 8.966], [2.24, 3.418, 1.52], [4.141, 8.018, 6.429], [7.399, 7.591, 6.638], [6.344, 10.16, 7.144], [0.628, 1.276, 5.766], [7.363, 8.507, 3.282], [0.048, 6.917, 5.849], [3.689, 8.579, 9.672], [6.961, 3.146, 2.657], [5.376, 3.905, 0.307], [2.02, 4.06, 4.353], [8.026, 5.691, 1.087], [8.403, 5.436, 8.11]], "O": [[5.66, 4.881, 6.41], [7.204, 2.624, 6.003], [0.421, 8.051, 7.445], [6.208, 2.732, 9.565], [7.097, 0.177, 5.605], [1.045, 0.208, 4.172], [0.017, 8.347, 4.644], [6.945, 0.688, 0.589], [1.118, 3.393, 8.521], [9.736, 9.358, 9.375], [0.98, 3.106, 5.563], [2.646, 8.199, 3.318], [3.137, 7.381, 0.544], [3.348, 4.346, 5.559], [2.188, 1.504, 1.218], [0.64, 7.191, 0.525], [7.559, 4.732, 4.11], [5.837, 8.483, 6.776], [7.186, 1.677, 3.714], [2.238, 5.805, 3.863], [2.213, 7.558, 5.702], [8.375, 8.954, 7.332], [3.58, 3.529, 0.25], [5.271, 5.539, 9.798], [5.488, 3.512, 3.821], [1.97, 5.977, 9.16], [9.179, 3.935, 7.614], [2.343, 1.159, 6.435], [7.208, 7.007, 0.252], [9.447, 5.11, 1.986], [8.793, 6.48, 6.774], [2.863, 1.407, 9.087], [0.82, 3.523, 2.963], [3.699, 9.697, 5.382], [4.165, 10.222, 0.345], [6.875, 6.481, 8.165], [1.964, 9.652, 10.16], [8.651, 2.108, 9.695], [7.488, 7.421, 4.816], [3.101, 3.178, 3.125], [8.737, 2.766, 2.23], [3.806, 6.22, 7.213], [0.439, 9.294, 2.164], [3.958, 3.799, 7.855], [8.021, 6.934, 2.577], [5.398, 2.174, 1.941], [1.042, 5.689, 6.749], [0.366, 3.324, 0.677], [8.721, 9.718, 3.426], [0.054, 0.246, 7.2], [4.723, 0.648, 7.25], [5.354, 8.071, 9.411], [7.097, 0.691, 8.431], [6.717, 4.435, 1.42], [3.952, 0.654, 2.984], [9.818, 5.903, 4.506], [3.141, 8.389, 7.984], [9.246, 1.46, 5.171], [4.354, 7.104, 4.788], [2.046, 5.239, 1.286], [4.341, 1.83, 5.099], [8.772, 5.03, 9.781], [6.044, 9.246, 2.546]], "P": [[2.882, 7.074, 4.353], [2.769, 0.676, 0.109], [10.204, 9.425, 3.602], [7.734, 1.477, 5.112], [9.801, 9.269, 7.838], [4.164, 4.798, 6.73], [3.766, 0.82, 6.101], [6.115, 6.773, 9.529], [7.222, 1.569, 9.662], [9.906, 3.676, 2.019], [1.963, 6.405, 0.347]], "Si": [[8.337, 6.145, 4.004], [4.445, 2.262, 3.405]]}}, "structure_relaxed_by_dft": {"cubic_cell_side_angstrom": 10.294, "positions_angstrom": {"Al": [[9.725, 3.469, 9.367], [2.051, 6.923, 7.629], [0.446, 8.915, 0.466], [5.526, 0.341, 1.665], [0.525, 4.05, 6.966], [6.452, 3.97, 5.201], [2.836, 9.866, 3.772], [2.811, 3.163, 8.976], [2.243, 3.425, 1.528], [4.145, 8.019, 6.433], [7.41, 7.598, 6.637], [6.346, 10.161, 7.152], [0.629, 1.27, 5.777], [7.363, 8.515, 3.283], [0.065, 6.929, 5.847], [3.693, 8.582, 9.673], [6.967, 3.146, 2.664], [5.382, 3.905, 0.308], [2.015, 4.061, 4.354], [8.027, 5.694, 1.085], [8.415, 5.444, 8.106]], "O": [[5.65, 4.879, 6.411], [7.22, 2.634, 6.003], [0.424, 8.049, 7.453], [6.209, 2.729, 9.572], [7.102, 0.188, 5.619], [1.044, 0.204, 4.176], [10.29, 8.37, 4.664], [6.944, 0.692, 0.59], [1.119, 3.385, 8.523], [9.752, 9.359, 9.38], [0.974, 3.103, 5.561], [2.638, 8.201, 3.321], [3.145, 7.38, 0.543], [3.338, 4.337, 5.569], [2.193, 1.509, 1.22], [0.65, 7.2, 0.529], [7.575, 4.744, 4.118], [5.844, 8.485, 6.775], [7.203, 1.676, 3.718], [2.252, 5.799, 3.859], [2.184, 7.547, 5.695], [8.386, 8.957, 7.34], [3.586, 3.53, 0.255], [5.287, 5.527, 9.787], [5.501, 3.515, 3.833], [1.975, 5.987, 9.164], [9.19, 3.942, 7.618], [2.35, 1.168, 6.435], [7.204, 7.008, 0.251], [9.449, 5.117, 1.987], [8.802, 6.484, 6.764], [2.873, 1.405, 9.102], [0.819, 3.536, 2.957], [3.689, 9.697, 5.386], [4.167, 10.225, 0.353], [6.89, 6.491, 8.168], [1.97, 9.657, 10.179], [8.647, 2.111, 9.693], [7.5, 7.434, 4.814], [3.103, 3.186, 3.132], [8.741, 2.781, 2.238], [3.796, 6.223, 7.205], [0.433, 9.291, 2.173], [3.948, 3.805, 7.862], [8.026, 6.947, 2.57], [5.403, 2.179, 1.946], [1.038, 5.687, 6.761], [0.361, 3.328, 0.675], [8.721, 9.725, 3.421], [0.06, 0.238, 7.206], [4.726, 0.644, 7.247], [5.348, 8.056, 9.405], [7.094, 0.685, 8.443], [6.72, 4.436, 1.422], [3.95, 0.656, 2.988], [9.844, 5.923, 4.495], [3.144, 8.39, 7.983], [9.252, 1.447, 5.182], [4.339, 7.111, 4.794], [2.042, 5.243, 1.278], [4.348, 1.822, 5.101], [8.772, 5.035, 9.783], [6.041, 9.256, 2.551]], "P": [[2.871, 7.076, 4.352], [2.772, 0.676, 0.116], [10.2, 9.431, 3.606], [7.743, 1.48, 5.119], [9.813, 9.268, 7.844], [4.156, 4.797, 6.733], [3.768, 0.815, 6.101], [6.12, 6.769, 9.527], [7.222, 1.566, 9.668], [9.912, 3.685, 2.015], [1.967, 6.411, 0.346]], "Si": [[8.356, 6.157, 3.998], [4.449, 2.266, 3.412]]}}, "run_times": ["melt and quench on the learned potential PET-MAD-S 1.6 (with VASP's single points, to correct its pressure), 6 runs (97 to 102 atoms): 5,980 to 7,479 s each on 4 vCPUs (AMD EPYC).", "r²SCAN+rVV10 relaxation in VASP, 6 runs (97 to 102 atoms): 192 to 447 s each on 16 vCPUs (AMD EPYC, Intel Xeon).", "r²SCAN response to a field in VASP, 4 runs (99 to 102 atoms): 781 to 2,260 s each on 16 vCPUs (AMD EPYC).", "r²SCAN+rVV10 force constants in VASP, 4 runs (99 to 102 atoms): 499 to 716 s each on 16 vCPUs (AMD EPYC).", "r²SCAN+rVV10 elastic constants in VASP, 6 runs (97 to 102 atoms): 581 to 1,709 s each on 16 vCPUs (AMD EPYC).", "HSE06 levels in VASP, 4 runs (99 to 102 atoms): 84 to 122 s each on 16 vCPUs (AMD EPYC, Intel Xeon).", "r²SCAN optical spectrum in VASP, 4 runs (99 to 102 atoms): 290 to 890 s each on 16 vCPUs (AMD EPYC, Intel Xeon)."]}